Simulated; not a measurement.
{"series": "Films of MgAg (space group Pm-3m) with diffuse faces", "what_changes": "the face and the current's direction", "about": "These values are gathered from the members' own records, and the series may have further members that aren't given here. A pair of members is compared in the methods that have both. The methods disagree on it if two put it in opposite orders, each by more than any stated margin, and it's otherwise too close to tell if one is within that margin. Signs are counted likewise. A percentage is null where the mean size is within the margin. Agreement between methods doesn't show that they're right.", "quantities": [{"quantity": "the resistivity at 10 nm and 295 K, in µΩ cm", "methods_and_checks": ["Plane-wave PAW DFT, on perfect crystals, each at its functional's own 0 K lattice. Each film or square line is a flawless single crystal at 295 K, with the bulk's bands, and with walls that are assumed to scatter every electron diffusely. Grain boundaries, liners, surface states and confinement are left out, so the narrowest widths only show that model's limit. It's solved in the relaxation-time approximation, in which each state takes the transport time of the nearest patch of the Fermi surface in the bulk's full Boltzmann solution for scattering by phonons. A mean is over 192 evenly spread orientations, as for long grains in series. This model passed its lab check on elemental metals' films. With diffuse faces the main method differed from 16 measured rises in resistivity of thin single-crystal films, of 6 elemental metals and nearly all from one laboratory, by 39% on average (12 too low), where our limit for passing is 50%, and gave about half of the one magnet's. It differed from 12 less certain values by a factor of 1.5 on average. An earlier study of this model missed a stricter limit on more films. Lines are unchecked. No compound has a firm check. The indices count a conventional cell whose a, b and c are 3.30, 3.30 and 3.30 Å."], "members": [{"member": "(001), with the current along [100]", "r²SCAN": 7.89, "PBEsol": 7.96, "RPBE": 8.36, "r²SCAN with spin–orbit coupling": 7.97}, {"member": "(001), with the current at right angles to [100]", "r²SCAN": 7.89, "PBEsol": 7.96, "RPBE": 8.36, "r²SCAN with spin–orbit coupling": 7.97}, {"member": "(110), with the current along [001]", "r²SCAN": 6.38, "PBEsol": 6.42, "RPBE": 6.79, "r²SCAN with spin–orbit coupling": 6.46}, {"member": "(110), with the current at right angles to [001]", "r²SCAN": 7.92, "PBEsol": 7.83, "RPBE": 8.33, "r²SCAN with spin–orbit coupling": 8.03}, {"member": "(111), with the current along [10-1]", "r²SCAN": 9.13, "PBEsol": 9.02, "RPBE": 9.52, "r²SCAN with spin–orbit coupling": 9.24}, {"member": "(111), with the current at right angles to [10-1]", "r²SCAN": 9.13, "PBEsol": 9.02, "RPBE": 9.52, "r²SCAN with spin–orbit coupling": 9.24}], "agreement": {"margin": 0.08, "all methods": {"on_each_member's_sign": {"agree": 6, "disagree": 0}, "on_each_pair's_order": {"agree": 11, "disagree": 0, "too_close_to_tell": 4}}, "PBEsol against r²SCAN": {"on_each_member's_sign": {"agree": 6, "disagree": 0}, "on_each_pair's_order": {"agree": 11, "disagree": 0, "too_close_to_tell": 4}, "mean_difference": -0.0217, "mean_absolute_difference_as_percent_of_the_mean_size": 1.0, "mean_absolute_difference_in_changes_between_members_as_percent_of_their_mean_size": 9.0}, "RPBE against r²SCAN": {"on_each_member's_sign": {"agree": 6, "disagree": 0}, "on_each_pair's_order": {"agree": 11, "disagree": 0, "too_close_to_tell": 4}, "mean_difference": 0.423, "mean_absolute_difference_as_percent_of_the_mean_size": 5.3, "mean_absolute_difference_in_changes_between_members_as_percent_of_their_mean_size": 3.7}, "r²SCAN with spin–orbit coupling against r²SCAN": {"on_each_member's_sign": {"agree": 6, "disagree": 0}, "on_each_pair's_order": {"agree": 11, "disagree": 0, "too_close_to_tell": 4}, "mean_difference": 0.095, "mean_absolute_difference_as_percent_of_the_mean_size": 1.2, "mean_absolute_difference_in_changes_between_members_as_percent_of_their_mean_size": 1.5}}}]}